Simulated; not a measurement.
{"formula": "CuMnBr5", "space_group": "C2/c", "property": "relaxed structure and formation energy", "method": {"name": "r²SCAN+U+rVV10 (U = 1.7 eV on Mn)", "program": "dft", "known_error": "On oxides and halides with a U in our tests, it missed measured formation enthalpies by 0.03 eV per atom and volumes by 2% on average. Its competing phases and elements may have used any of our builds. Put on one zero, their energies agreed within 0.13 meV per atom in nine of ten, but about one magnetic run in fifty ended in another state."}, "notes": ["A learned potential took the relaxation's first steps, and DFT finished it. No distortion of lower symmetry was looked for, except any that an order of spins or orbitals brings, so the crystal may be unstable against one.", "The hull is built from a list of measured and predicted phases of these elements, in the same method. Most of those were relaxed by a learned potential and then loosely by DFT, which in a few left the potential's cell as it was.", "The energies of the metals with a U, and of O₂, F₂ and Cl₂, each have a shift that is fitted to measured formation enthalpies.", "The states at the Fermi level are averaged over about 0.1 eV.", "A label such as Br1 counts that element's sites, in the structure's order.", "The formation energy is relative to fcc Cu, Mn's fitted energy and solid Br₂.", "Our list of phases has no other structure of this formula, so none was compared.", "r²SCAN binds monovalent Cu in halides too weakly against divalent Cu and the metal, by 0.3 to 0.5 eV for each Cu atom in our tests against measurement. So it makes the real CuCl, CuBr and CuI unstable, and halides with less Cu too stable.", "r²SCAN+U+rVV10 can choose the wrong magnetic order, or give one to a crystal that really has none."], "caution": "Some of these results are doubtful; see the notes after them.", "values": {"formation_energy_eV_per_atom": -0.633, "energy_above_hull_meV_per_atom": 88, "band_gap_eV": 0.0, "states_at_fermi_level_per_eV_per_atom": 0.35, "unenhanced_sommerfeld_coefficient_mJ_per_K2_per_mol_of_atoms": 0.82, "density_g_per_cm3": 4.57, "volume_Å3_per_atom": 26.9, "magnetic_order": "ferrimagnetic", "kind_of_order_is_decided_in_this_method": true, "net_moment_μB_per_formula_unit": 3.0, "dimensions_of_bonding": 2, "is_polar": false, "nearest_neighbours_Å": {"Cu–Br": 2.38, "Mn–Br": 2.49}, "neighbours": {"Cu": "4 Br (2 at 2.38 and 2 at 2.41 Å) [CuBr₄, with angles of 94, 96 and 146°]", "Mn": "6 Br (2 at 2.49, 2 at 2.60 and 2 at 2.63 Å) [MnBr₆ octahedron, angles 86 to 94°]", "Br1": "2 Mn at 2.63 Å (132° apart)", "Br2": "1 Cu at 2.38 Å and 1 Mn at 2.60 Å (Cu–Br–Mn 86°)", "Br3": "1 Cu at 2.41 Å and 1 Mn at 2.49 Å (Cu–Br–Mn 88°)"}, "shortest_distances_of_other_pairs_Å": {"Cu–Mn": 3.39}, "lowest_mixture_of_other_formulas": [{"formula": "CuBr2", "space_group": "C2/m", "share_of_atoms": 0.429, "formation_energy_eV_per_atom": -0.422, "structure_is_from": "the Materials Project"}, {"formula": "MnBr2", "space_group": "P-3m1", "share_of_atoms": 0.429, "formation_energy_eV_per_atom": -1.259, "structure_is_from": "the Materials Project"}, {"formula": "Br2", "share_of_atoms": 0.143}], "energy_above_that_mixture_meV_per_atom": 88}, "structure": {"cell": {"a": 6.996, "b": 12.171, "c": 9.419, "beta": 110.1}, "sites": [["Cu", "4e", 0, 0.2276, 0.25], ["Mn", "4c", 0.25, 0.25, 0], ["Br", "4e", 0, 0.8388, 0.25], ["Br", "8f", 0.038, 0.3585, 0.4457], ["Br", "8f", 0.1715, 0.0956, 0.1448]], "relaxed_in": "r²SCAN+U+rVV10 (U = 1.7 eV on Mn)", "before_relaxation": {"source": "a calculated one from the Alexandria database", "space_group": "C2/c", "cell": {"a": 7.244, "b": 13.29, "c": 9.361, "beta": 108.44}, "sites": [["Cu", "4e", 0, 0.2243, 0.25], ["Mn", "4c", 0.25, 0.25, 0], ["Br", "4e", 0, 0.8242, 0.25], ["Br", "8f", 0.0073, 0.3484, 0.4461], ["Br", "8f", 0.1732, 0.1066, 0.1372]]}}, "notes_on_the_results": {"notes": ["Through its 4 Br, Cu shares edges with 2 Mn. Through its 6 Br, Mn shares edges with 2 Cu, and corners with 2 Mn (Mn–Br–Mn 132°).", "The strongest bonds, judged by their lengths, form layers, and the shortest contact between those is Br–Br at 3.61 Å.", "Occupations of the d shells' natural orbitals, out of 1 for each spin, with U = 1.7 eV on Mn: Mn, majority 1.00 × 3, 0.96, 0.81 and minority 0.19, 0.15, 0.05, 0.04 × 2.", "The electrons with a U may settle in several states, and this is the lowest that a search found in this cell.", "The crystal comes out as a metal with its U, which suits insulators: a U favours moments, and an order of charges or orbitals that would open a gap can be missed."]}, "run_times": {"relaxation_and_ground_state": ["The learned potential PET-OMat, first guess at the structure, which DFT may not use (14 atoms): 12 s on 4 vCPUs (AMD EPYC).", "r²SCAN+U+rVV10 single point, 4 runs (14 atoms, spin-polarised): from 15 s (18 k-points, light settings) to 28 s (24 k-points) on 4 vCPUs (Intel Xeon), summing to 85 s.", "r²SCAN+U+rVV10 single point, 20 runs (spin-polarised, light settings): from 6 s (14 atoms, 48 k-points) to 40 s (28 atoms, 40 k-points) on 16 vCPUs, summing to 6.2 min.", "r²SCAN+U+rVV10 search for the lowest filling of the orbitals, 2 runs (14 atoms, spin-polarised, light settings): 46 s (12 k-points) and 1.8 min (8 k-points) on 4 vCPUs (Intel Xeon).", "r²SCAN+U+rVV10 relaxation, 4 runs (14 atoms, spin-polarised): from 19 s (108 k-points, 4 steps) to 80 s (96 k-points, 11 steps) on 16 vCPUs, summing to 3.3 min.", "r²SCAN+U+rVV10 single point with band energies, 2 runs (14 atoms, 240 k-points, spin-polarised): 43 s (bands at 38 k-points) and 53 s (bands at 201 k-points) on 16 vCPUs (Intel Xeon).", "Together these used 3.2 vCPU-hours."]}}